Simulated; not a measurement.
{"material": "amorphous Ta₄₃Zr₂₇Bi₂₄Ga₆ oxide", "family": "optical oxide films and glasses", "design": {"base": "Ta", "second": "Bi", "second_percent": 24, "third": "Zr", "third_percent": 27, "fourth": "Ga", "fourth_percent": 6}, "nominal_atomic_percent": {"Bi": 7.83, "Ga": 1.96, "O": 67.37, "Ta": 14.03, "Zr": 8.81}, "method": "One cell of this glass, which learned potentials quenched from the melt and DFT then relaxed. One cell's values scatter about the glass's. Springs kept the hot anions from pairing. So fast a quench leaves more disorder than a real glass has, and the composition may really crystallise or unmix. VASP then calculated the cells in r²SCAN+rVV10 at one k-point, without spin. A cell counts as relaxed if no force is over 0.15 eV/Å. A learned potential proposes how the ions follow a strain or a field, and directions in which it slides are pinned. That can leave one cell's modulus a fifth too high. The moduli are Voigt's averages, an upper bound. Neighbours are counted within 1.32 times the cation's usual distance to its three nearest anions, and their means are over the cations. The mean bond length averages each kind of bond's median. The formation energy is from the elements' crystals and molecules, whose runs had their own cutoff and k-meshes, with no correction. The electrons' responses are plain r²SCAN's. ε∞ and the Born charges are from our DFT code, by perturbation theory on a 3×3×3 mesh, and the ions' part of κ from its r²SCAN+rVV10 forces at one k-point. For the charges and the ions' part, our DFT code first relaxed each cell's atoms and volume again, in r²SCAN+rVV10. ε∞, the other values and any relaxed structure shown are of the cells as VASP had relaxed them. The spectrum is VASP's, of independent electrons on a 2×2×2 mesh, with the empty bands raised by HSE06's shift. Tauc's line is fitted where α is 30,000 to 200,000 per cm, and no gap is given where it ends well below the cells' lowest transitions. The index is at 633 nm, from our DFT code's ε∞, with that spectrum's dispersion.", "check_against_measurements": {"summary": "Against measurements on dense films and bulk glasses of oxides and oxynitrides, this method's mean error, and its root-mean-square error in a change, were: density 1% low and 5% (45 cases); Young's modulus 18% low and 21% (29 cases); index 1% high and 3% (34 cases); dielectric constant κ 3% low and 37% (76 cases); Tauc gap 13% low and 23% (31 cases, and 1 with no value). Over amorphous materials of all sorts, they were 1% high and 2% for 50 bond lengths, and 1% high and 13% for 53 coordination numbers. No formation energy or thermal conductivity was compared. Those cases had ε∞, the Born charges and the forces from VASP, so the index and κ with our DFT code's haven't been compared with measurements.", "properties": {"density": {"bar": "met", "least_change_taken_as_resolved": "12%"}, "Young's modulus": {"bar": "missed, with an error in a change of 21% (23% among films), against a bar of 11% and 64% for predicting no change", "least_change_taken_as_resolved": "26%"}, "refractive index": {"bar": "missed, with an error in a change of 4.1% among films, against a bar of 3.5% and 19% for predicting no change", "least_change_taken_as_resolved": "7%"}, "dielectric constant κ": {"bar": "missed, with an error in a change of 37% (45% among films), against a bar of 15% and 90% for predicting no change", "least_change_taken_as_resolved": "57%"}, "Tauc gap": {"bar": "missed, with an error in a change of 23%, against a bar of 9% and 39% for predicting no change", "least_change_taken_as_resolved": "26%"}, "mean bond length": {"bar": "missed, with an error in a change of 2.7% among films, against a bar of 2% and 22% for predicting no change", "least_change_taken_as_resolved": "4%"}, "mean coordination number": {"bar": "missed, with an error in a change of 13% (15% among films), against a bar of 10% and 69% for predicting no change", "least_change_taken_as_resolved": "17%"}}}, "atoms_in_the_cell": {"Bi": 8, "Ga": 2, "O": 68, "Ta": 14, "Zr": 9}, "density_g_per_cm3": 7.436, "youngs_modulus_gpa": 107.106, "mean_coordination": 5.939, "mean_bond_length_angstrom": 2.102, "formation_energy_ev_per_atom": -2.833, "static_dielectric_constant": 25.981, "refractive_index": 2.223, "tauc_gap_ev": 4.272, "bulk_modulus_gpa": 89.309, "shear_modulus_gpa": 41.191, "electronic_dielectric_constant": 4.72, "hse06_gap_between_levels_at_gamma_ev": 4.257, "failures": [], "structure_from_the_learned_potential": {"cubic_cell_side_angstrom": 11.229, "positions_angstrom": {"Bi": [[1.717, 0.105, 2.587], [5.986, 7.56, 9.083], [5.562, 8.78, 4.23], [7.132, 1.094, 10.113], [10.83, 3.799, 3.89], [1.981, 5.907, 2.67], [8.507, 3.409, 7.351], [8.383, 10.795, 3.726]], "Ga": [[6.641, 5.506, 5.477], [2.659, 9.714, 5.641]], "O": [[4.469, 10.726, 3.502], [4.5, 5.768, 7.886], [8.109, 6.304, 4.74], [3.715, 10.706, 0.945], [10.504, 7.486, 10.881], [9.478, 8.25, 1.825], [10.592, 7.411, 8.269], [4.531, 0.779, 8.889], [2.446, 2.102, 11.069], [1.649, 7.61, 9.671], [1.766, 6.261, 7.043], [6.793, 4.666, 7.149], [7.019, 10.131, 5.376], [0.552, 5.086, 10.065], [1.253, 9.41, 6.863], [1.82, 3.725, 3.713], [6.77, 2.97, 9.135], [2.047, 4.51, 0.767], [4.291, 3.015, 7.715], [9.941, 9.428, 4.299], [6.605, 10.749, 1.569], [7.548, 8.611, 3.278], [3.892, 4.32, 10.107], [10.803, 9.888, 9.787], [9.611, 10.896, 1.346], [1.821, 0.083, 9.361], [7.221, 6.708, 0.997], [10.783, 3.38, 1.103], [3.6, 8.258, 7.622], [9.78, 5.123, 7.974], [6.452, 1.189, 6.868], [0.176, 2.744, 9.175], [5.898, 3.853, 0.797], [3.44, 5.116, 5.26], [3.63, 9.727, 9.958], [11.064, 4.493, 5.863], [7.497, 9.509, 8.385], [8.589, 9.369, 10.812], [2.572, 7.174, 0.992], [3.798, 10.877, 6.462], [8.879, 0.848, 8.668], [5.248, 8.335, 2.052], [9.698, 9.713, 7.285], [8.405, 2.039, 0.212], [8.355, 7.145, 9.309], [9.243, 0.47, 5.592], [4.248, 7.053, 10.338], [5.841, 4.17, 4.337], [6.386, 5.473, 9.936], [0.015, 1.259, 2.802], [0.207, 0.757, 7.091], [11.228, 1.254, 11.132], [10.824, 5.857, 3.113], [4.907, 1.487, 0.221], [8.851, 2.029, 2.914], [0.861, 9.675, 1.373], [5.981, 8.804, 10.834], [10.72, 7.274, 5.444], [4.033, 2.161, 5.287], [5.452, 6.889, 5.71], [3.83, 2.161, 2.538], [3.946, 4.762, 2.489], [1.428, 10.546, 4.531], [7.981, 4.442, 2.232], [8.999, 4.819, 10.698], [3.146, 8.061, 4.99], [6.315, 1.68, 3.217], [8.354, 3.485, 5.101]], "Ta": [[9.886, 1.574, 1.345], [0.769, 3.144, 10.912], [5.291, 4.254, 8.73], [7.401, 3.218, 3.514], [11.15, 6.13, 6.782], [10.456, 9.278, 0.571], [10.094, 6.031, 9.756], [3.731, 3.65, 4.121], [3.594, 6.753, 6.411], [9.216, 8.831, 8.988], [3.455, 0.409, 10.363], [5.128, 0.553, 2.146], [7.333, 5.001, 0.415], [4.612, 1.285, 6.911]], "Zr": [[4.082, 8.585, 0.498], [7.934, 10.932, 6.955], [9.437, 7.402, 3.802], [3.967, 3.387, 0.852], [10.977, 10.483, 5.85], [2.532, 6.053, 10.492], [2.097, 9.19, 8.7], [7.297, 8.739, 1.175], [10.987, 0.754, 8.975]]}}, "structure_relaxed_by_dft": {"cubic_cell_side_angstrom": 11.178, "positions_angstrom": {"Bi": [[1.721, 0.122, 2.626], [5.981, 7.497, 9.062], [5.57, 8.675, 4.256], [7.086, 0.924, 10.169], [10.726, 3.941, 3.591], [2.121, 6.229, 3.058], [8.797, 3.38, 6.897], [8.251, 10.889, 3.742]], "Ga": [[6.678, 5.379, 5.426], [2.657, 9.51, 5.727]], "O": [[4.523, 10.592, 3.478], [4.376, 5.713, 7.969], [8.055, 6.438, 4.76], [3.691, 10.65, 0.943], [10.406, 7.509, 10.752], [9.473, 8.191, 1.786], [10.582, 7.383, 8.183], [4.558, 0.639, 8.835], [2.461, 1.971, 11.038], [1.673, 7.385, 9.596], [1.685, 6.058, 6.905], [6.808, 4.53, 7.146], [6.972, 10.071, 5.396], [0.538, 5.024, 10.084], [1.149, 9.42, 6.864], [1.746, 3.814, 3.701], [6.605, 2.836, 9.359], [2.099, 4.305, 0.632], [4.237, 2.958, 7.752], [9.845, 9.499, 4.279], [6.607, 10.738, 1.482], [7.539, 8.675, 3.222], [4.069, 4.249, 10.156], [10.899, 9.789, 9.694], [9.556, 10.816, 1.383], [1.812, 0.114, 9.237], [7.211, 6.714, 0.923], [10.76, 3.337, 1.144], [3.381, 8.26, 7.465], [9.737, 5.103, 7.972], [6.41, 1.224, 6.813], [0.281, 2.725, 9.092], [6.069, 3.77, 1.304], [3.398, 5.155, 5.149], [3.43, 9.579, 9.954], [10.575, 4.449, 5.785], [7.457, 9.451, 8.354], [8.599, 9.412, 10.72], [2.537, 7.092, 1.071], [3.823, 10.796, 6.348], [8.842, 0.853, 8.657], [5.251, 8.265, 2.06], [9.675, 9.733, 7.261], [8.317, 2.001, 0.296], [8.307, 7.108, 9.207], [9.144, 0.589, 5.6], [4.287, 6.974, 10.407], [5.701, 4.213, 4.18], [6.397, 5.408, 9.933], [11.116, 1.206, 2.896], [0.18, 0.887, 6.978], [11.129, 1.224, 11.07], [10.966, 6.037, 3.071], [4.941, 1.459, 0.225], [8.767, 2.149, 2.901], [0.904, 9.636, 1.372], [5.929, 8.836, 10.771], [10.732, 7.321, 5.38], [3.968, 2.194, 5.284], [5.446, 6.757, 5.805], [3.776, 2.119, 2.545], [3.824, 4.767, 2.41], [1.464, 10.404, 4.527], [8.254, 4.626, 2.189], [8.994, 4.781, 10.677], [3.105, 7.904, 4.883], [6.28, 1.664, 3.163], [8.048, 3.726, 4.882]], "Ta": [[9.834, 1.548, 1.37], [0.807, 3.09, 10.872], [5.424, 4.121, 8.651], [7.223, 3.346, 3.175], [11.032, 6.114, 6.704], [10.438, 9.254, 0.566], [10.08, 5.965, 9.715], [3.664, 3.627, 4.051], [3.604, 6.619, 6.468], [9.199, 8.784, 8.93], [3.426, 0.348, 10.288], [5.108, 0.529, 2.128], [7.339, 4.98, 0.438], [4.568, 1.254, 6.873]], "Zr": [[4.026, 8.511, 0.543], [7.874, 10.913, 6.968], [9.389, 7.497, 3.786], [3.983, 3.344, 0.835], [10.932, 10.52, 5.777], [2.594, 5.915, 10.514], [1.841, 9.097, 8.745], [7.271, 8.74, 1.142], [10.949, 0.783, 8.876]]}}, "run_times": ["r²SCAN response to a field in our DFT code, 8 runs (101 atoms): 39 to 47 s each on one H100.", "r²SCAN+rVV10 relaxation in our DFT code, 4 runs (101 atoms): 58 to 190 s each on 8 vCPUs (AMD EPYC, Intel Xeon).", "r²SCAN+rVV10 force constants in our DFT code, along moves proposed by the learned potential PET-MAD-S 1.6, 4 runs (101 atoms): 171 to 1,457 s each on 8 vCPUs (AMD EPYC, Intel Xeon)."]}